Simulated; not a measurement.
{"formula": "Gd2Zn(SO4)2(TeO3)2", "space_group": "P-1", "property": "surface energy and band edges", "of": {"face": "(0 0 1)", "termination": "Gd, with O at 0.51 Å beneath it as cut"}, "method": {"name": "r²SCAN on a slab, with HSE06 for the band edges that are marked so", "program": "dft", "known_error": "Magnets with a gap are untested, and on ten faces of other crystals ionisation energies were on average 0.8 eV too low in r²SCAN and 0.4 eV off in HSE06, and up to 1.7 and 1.1 too low."}, "notes": ["The slab was started in the crystal's magnetic order, and no other was tried at the face.", "The band edges are the crystal's own, and leave out the face's states in the gap.", "The moments are sizes, for each element's outermost atoms, however deep those lie. Each is within a sphere whose radius is about 0.4 of its atom's shortest bond, so a change in that bond at the face changes the value by that alone.", "The cut breaks 19.3 Gd–O (2.35 to 2.55 Å) bonds per nm², for the two new faces together.", "The slab's atoms weren't shaken in DFT, so any distortion that orders the orbitals at the face may have been missed. In our tests with a U on six faces whose ions have a choice of orbitals, shaking lowered two surface energies, by 12 and 23%.", "The slab is bare and stoichiometric. A learned potential (PET-OMat, with Tb for Gd) chose its cut and starting positions, from which r²SCAN relaxed it, with its middle held. A reconstruction may have been missed.", "The remaining notes are on the crystal's structure and ground state.", "The gap in r²SCAN is typically 20 to 30% too narrow, by our tests.", "With spin–orbit coupling a gap in r²SCAN is usually too narrow, so it needn't be nearer the real one than the gap without.", "r²SCAN can choose the wrong magnetic order, or give one to a crystal that really has none."], "caution": "Some of these results are doubtful; see the notes after them.", "values": {"surface_energy_J_per_m2": 0.76, "ionisation_energy_eV": 7.49, "electron_affinity_eV": 3.14, "ionisation_energy_hse06_eV": 8.45, "electron_affinity_hse06_eV": 2.67, "gap_at_face_eV": 4.13, "empty_surface_states_below_conduction_bottom_eV": 0.22, "tensile_surface_stress_averaged_over_directions_N_per_m": 0.7, "outer_atoms_move_out_from_slab_middle_A": {"Gd": -0.51}, "moment_within_spheres_of_topmost_atoms_μB": {"Gd": 6.85}, "their_moment_within_spheres_in_the_crystal_μB": {"Gd": 6.87}}, "structure": {"cell": {"a": 5.286, "b": 7.879, "c": 8.147, "alpha": 64.13, "beta": 73.21, "gamma": 85.59}, "sites": [["Gd", "2i", 0.0813, 0.2516, 0.5167], ["Zn", "1a", 0, 0, 0], ["Te", "2i", 0.4837, 0.7293, 0.1587], ["S", "2i", 0.2363, 0.7526, 0.7522], ["O", "2i", 0.1057, 0.5912, 0.7567], ["O", "2i", 0.1281, 0.7721, 0.9303], ["O", "2i", 0.1798, 0.9218, 0.589], ["O", "2i", 0.2503, 0.924, 0.1638], ["O", "2i", 0.253, 0.5627, 0.3921], ["O", "2i", 0.2801, 0.1923, 0.7512], ["O", "2i", 0.4764, 0.2688, 0.281]], "relaxed_in": "r²SCAN", "starting_structure": "a calculated one from the Materials Project", "slab": {"atoms": 63, "thickness_A": 21.1, "surface_cell": {"a": 5.29, "b": 7.88, "gamma": 85.6}}}, "ground_state": {"method": "r²SCAN", "program": "dft", "energy_above_hull_meV_per_atom": 0, "magnetic_order": "ferromagnetic", "kind_of_order_is_decided_in_this_method": false}, "notes_on_the_results": {"notes": ["Relaxing moves O atoms by up to 2.3 Å, so the values are of a face that has rearranged, and may no longer end as it was cut.", "The values leave out spin–orbit coupling, which takes the crystal's gap from 4.35 to 4.20 eV, and can move both band edges.", "Another cut of this face gives 0.59 J/m².", "The remaining notes are on the crystal's structure and ground state.", "The magnetic order is undecided, since the lowest states are too close to rank with confidence."]}, "run_times": {"this_property": ["The learned potential PET-OMat, first guess at the structure, which DFT may not use (21 atoms): 20 s on 4 vCPUs (Intel Xeon).", "The learned potential PET-OMat, screening and relaxations of candidate slabs, 3 runs (at most 96 atoms): from 2.0 min (1 face) to 13 min (14 faces) on 16 vCPUs (AMD EPYC), summing to 19 min.", "r²SCAN relaxation in a fixed cell, 8 runs (spin-polarised, cell with vacuum): from 1.8 min (63 atoms, 8 k-points, 7 steps) to 4.7 min (84 atoms, 6 k-points, 7 steps) on 16 vCPUs (Intel Xeon), summing to 23 min.", "r²SCAN single point, 16 runs (spin-polarised): from 9 s (21 atoms, 48 k-points) to 2.9 min (126 atoms, 6 k-points, cell with vacuum) on 16 vCPUs, summing to 17 min.", "r²SCAN single point with band energies, 6 runs (spin-polarised): from 14 s (21 atoms, 24 k-points, bands at 1 k-point) to 7.5 min (126 atoms, 6 k-points, bands at 17 k-points, cell with vacuum) on 16 vCPUs (Intel Xeon), summing to 16 min.", "HSE06 single point with band energies (21 atoms, 24 k-points, bands at 2 k-points, spin-polarised): 84 s on 16 vCPUs (Intel Xeon).", "HSE06 single point, 4 runs (spin-polarised, cell with vacuum): from 2.5 min (42 atoms, 6 k-points) to 14 min (84 atoms, 4 k-points) on 16 vCPUs (Intel Xeon), summing to 23 min.", "Together these used 27 vCPU-hours.", "These runs were for 4 cuts of its faces together."]}}